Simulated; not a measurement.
{"formula": "MnRuIrGe", "space_group": "F-43m", "property": "magnetic ground state among collinear orders", "method": {"name": "r²SCAN", "program": "dft", "known_error": "On metals of V to Ni other than oxides and halides in our tests, it told rightly whether a magnet has a net moment or is an antiferromagnet in 82 of 96, made strong magnets' net moments 14% too large on average, and gave moments to 13 of 22 that have no magnetic order. Its competing phases and elements may have used any of our builds. Put on one zero, their energies agreed within 0.13 meV per atom in nine of ten, but about one magnetic run in fifty ended in another state."}, "notes": ["The moments are spins alone, and a site's is that within a sphere whose radius is about 0.4 of its atom's shortest bond.", "The values with spin–orbit coupling rest on a further run, with no atom moved and the spins started along c. All the others leave it out.", "Plain r²SCAN's moments in the antiferromagnetic metals that we tested were about right where the measured ones are large, but 1 to 2 μB too high where those are about 2 μB or less. Plain r²SCAN also gives moments, small or large, to many metals that have no magnetic order."], "caution": "Some of these results are doubtful; see the notes after them.", "values": {"magnetic_order": "antiferromagnetic", "kind_of_order_is_decided_in_this_method": true, "net_moment_μB_per_formula_unit": 0.0, "site_moments_μB": {"Mn": [3.68, -3.68], "Ru": [0.37, -0.37, 0.18, -0.18], "Ir": [0.3, -0.3, 0.13, -0.13]}, "with_spin_orbit": {"sizes_of_spin_moments_μB": {"Mn": 3.66, "Ru": {"from": 0.18, "to": 0.37}, "Ir": {"from": 0.13, "to": 0.28}}}, "without_it_on_the_same_k_points": {"sizes_of_spin_moments_μB": {"Mn": 3.67, "Ru": {"from": 0.19, "to": 0.37}, "Ir": {"from": 0.13, "to": 0.3}}}, "list_of_orders": [{"order": "the ground state's order (spins opposed in 1/4 of the Mn–Mn pairs at 4.26 Å and half at 6.02 Å)", "energy_meV_per_magnetic_atom": -0.9}, {"order": "parallel spins", "energy_meV_per_magnetic_atom": 0}, {"order": "spins opposed in half of the Mn–Mn pairs at 4.26 Å and all at 6.02 Å", "energy_meV_per_magnetic_atom": 16.5}, {"order": "spins opposed in 1/3 of the Mn–Mn pairs at 4.26 Å and 1/3 at 6.02 Å", "energy_meV_per_magnetic_atom": 45}]}, "structure": {"cell": {"a": 6.023}, "sites": [["Mn", "4a", 0, 0, 0], ["Ru", "4c", 0.25, 0.25, 0.25], ["Ir", "4d", 0.75, 0.75, 0.75], ["Ge", "4b", 0.5, 0.5, 0.5]], "relaxed_in": "r²SCAN", "starting_structure": "a calculated one from the Alexandria database"}, "ground_state": {"method": "r²SCAN", "program": "dft", "energy_above_hull_meV_per_atom": 19}, "notes_on_the_results": {"notes": ["By their coarse meshes of k-points, the list's energies can be several meV off.", "Spins are opposed in 1/4 of the Mn–Mn pairs at 4.26 Å and in half at 6.02 Å. The spins form (111) layers 3.5 Å apart, two up and two down.", "This is the lowest state found from six collinear starts. The list's distances and energies, per Mn, are from rougher runs with fewer k-points, on the structure relaxed from parallel spins. With the two compared states relaxed and with the full k-points, this state lies 11.2 meV per Mn below parallel spins. The list leaves out further states, from +80 up.", "In its magnetic order, a distortion strains the crystal by up to 0.2% and shifts atoms by up to 0.03 Å, which is averaged out in the structure that is given."]}}